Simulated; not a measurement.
{"formula": "Ca7H12Cl2", "space_group": "P-6", "property": "refractive index and optical absorption", "method": {"name": "r²SCAN by independent particles, moved to HSE06's gap, without excitons, local fields, phonons or spin–orbit coupling", "program": "dft", "known_error": "In our tests on 54 crystals with direct gaps over 1.2 eV, it missed the refractive index measured below the gap by 3% on average, while Abbe numbers were about a quarter too high, and absorption near the edge was often only half the measured."}, "notes": ["The onsets rest on HSE06's gap, which is too narrow in such halides, and leave out excitons, which lower a real edge and so take back part of that error. In our tests on five, that gap lay from 1.5 eV under the measured edge of absorption to 0.3 above it.", "Coordinates of k are in the reciprocal axes of the conventional cell.", "The remaining notes are on the crystal's structure and ground state.", "The gap in r²SCAN is typically 20 to 30% too narrow, by our tests."], "structure": {"cell": {"a": 9.296, "c": 3.664}, "sites": [["Ca", "1a", 0, 0, 0], ["Ca", "3j", 0.4112, 0.1054, 0], ["Ca", "3k", 0.1149, 0.7181, 0.5], ["H", "3j", 0.1174, 0.2752, 0], ["H", "3j", 0.4232, 0.3647, 0], ["H", "3k", 0.0476, 0.4386, 0.5], ["H", "3k", 0.2152, 0.1144, 0.5], ["Cl", "1c", "1/3", "2/3", 0], ["Cl", "1f", "2/3", "1/3", 0.5]], "relaxed_in": "r²SCAN", "starting_structure": "a calculated one from the Materials Project"}, "values": {"refractive_index_at_long_wavelengths": 1.92, "electronic_permittivity": 3.7, "refractive_index_at_589_nm": 1.98, "refractive_index_at_589_nm_by_polarisation": {"across c": 1.99, "along c": 1.96}, "birefringence_at_long_wavelengths": 0.021, "birefringence_at_589_nm": 0.027, "abbe_number": 24, "onset_of_direct_absorption_at_1_per_μm_eV": 5.01, "onset_above_band_gap_eV": 0.18, "onset_of_direct_absorption_at_10_per_μm_eV": 5.18, "direct_absorption_at_589_nm_per_μm": 0, "efficiency_of_an_ideal_solar_cell_0.5_μm_thick_by_direct_absorption_percent": 0.0}, "ground_state": {"method": "r²SCAN", "program": "dft", "energy_above_hull_meV_per_atom": 0, "magnetic_order": "none"}, "notes_on_the_results": {"notes": ["Every transition is moved up by 0.69 eV, which makes the least direct gap 5.01 eV, as in HSE06. The band gap in HSE06 is 4.83 eV, and without phonons nothing is absorbed between the two.", "The transition across r²SCAN's least direct gap, at a point near k = (0.27, 0, 0), is weak: its Kane energy 2|p|²/m is 0.95 eV, as a mean over polarisations (1.4 across c and 0.00 along c). That is summed over the 2 transitions within about 0.03 eV of the lowest. The first transition at that point whose mean Kane energy is 1 eV or more lies 0.26 eV higher.", "Some polarisation reaches 1 per μm at 5.01 eV, and at 5.35 eV all of them do, a spread of 0.34 eV. By axis, it is first reached at 5.01 eV across c and 5.35 eV along c.", "Up to 12 eV, the mean ε₂, smoothed, has a peak of 7.9 at 6.5 eV."]}, "run_times": {"this_property": ["HSE06 single point with band energies (21 atoms, 20 k-points, bands at 6 k-points): 19 s on 16 vCPUs (AMD EPYC).", "r²SCAN single point with independent-particle optics, 2 runs (21 atoms, 72 k-points): 12 s (1 k-point for the optics, 71 empty bands) and 9.4 min (96 empty bands) on 4 vCPUs (AMD EPYC).", "Together these used 44 vCPU-minutes."]}}